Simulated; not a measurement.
{"formula": "Hg3CdS4", "space_group": "Pmn2_1", "property": "point defect", "of": {"defect": "In on Cd's site"}, "method": {"name": "r²SCAN+rVV10 supercell at one k-point, searched from several starting structures in PBEsol, corrected for its size, and set against HSE06's band edges", "program": "VASP 6.6.1, with our DFT code for the band edges and the permittivity, and pydefect 0.10.1 for the correction"}, "notes": ["Charges from +1 to −1 were calculated, in a supercell of 48 atoms whose images lie 9.9 Å apart. There, at one mean-value k-point, away from Γ, VASP relaxed eleven defect structures with PBEsol, and then, with r²SCAN+rVV10, the best at each charge that the defect held. A relaxation stops, often at its first step in the second functional, once it is predicted to gain under 4 meV more in the first or 8 meV in the second, and that gain is counted. One that runs out of steps may have up to 50 meV left. The size correction (after Kumagai and Oba) uses a static permittivity of 15.6 to 16.8 by axis, from our DFT code's perturbation theory with r²SCAN. That functional gives this crystal a direct gap of only 0.31 eV, so the permittivity is a rough one, from a coarse k-mesh that avoids the points of high symmetry."], "caution": "Some of these results are doubtful; see the notes after them.", "values": {"host_band_gap_eV": 0.89, "stable_charges": [1, 0], "transition_levels": [{"charges": "+1/0", "above_valence_band_eV": 0.89, "below_conduction_band_eV": 0.0, "kind": "shallow donor"}], "formation_energy_with_fermi_level_at_valence_band_top_eV": {"+1": -0.95, "0": -0.07}, "formation_energy_with_fermi_level_in_mid_gap_eV": -0.51, "growth_for_these_energies": {"favours_the_defect": "most", "chemical_potentials_from_elements_at_0_K_eV": {"In": -1.36, "Cd": -1.09}, "in_equilibrium_with": ["the phases into which the crystal would decompose, in its place", "elemental Hg", "solid CdS from the Materials Project", "solid HgS from the Materials Project", "solid CdIn₂S₄ from the Materials Project"]}}, "structure": {"cell": {"a": 8.323, "b": 7.209, "c": 6.791}, "sites": [["Hg", "2a", 0, 0.1672, 0], ["Hg", "4b", 0.2497, 0.3333, 0.4999], ["Cd", "2a", 0, 0.8327, 0.4997], ["S", "2a", 0, 0.1641, 0.6231], ["S", "2a", 0, 0.8332, 0.1262], ["S", "4b", 0.2486, 0.6673, 0.6229]], "relaxed_in": "r²SCAN+rVV10", "starting_structure": "a calculated one from the Alexandria database"}, "ground_state": {"method": "r²SCAN+rVV10", "program": "our DFT code", "energy_above_hull_meV_per_atom": 36, "magnetic_order": "none"}, "notes_on_the_results": {"notes": ["Aligned by the mean electrostatic potential, HSE06's valence-band top lies 0.34 eV below r²SCAN+rVV10's, and its conduction-band bottom 0.29 eV above r²SCAN+rVV10's, whose gap is 0.26 eV with the supercell's settings. These values leave out spin–orbit coupling, which narrows the ground state's gap by 0.04 eV. Unless it is said below, a deep level stays put while those edges move, so its depth changes by that edge's shift.", "The level (+1/0) is shallow: no deeper state of its electron was found by a search that began in PBEsol, and a hydrogen-like model with a calculated band mass of 0.076 free-electron masses binds it by under 0.01 eV.", "At a charge of +1, it has 4 S at 2.46 Å, where Cd had 4 S at 2.53 Å.", "These energies put the crystal 36 meV per atom above its competing phases of other formulas, so it is taken as level with them, which narrows the chemical potentials' range or fixes them.", "At a charge of −1 the extra electrons spread widely from each of the search's usual starting structures that settled in PBEsol, whose conduction band lies too low. So four distorted starting structures were relaxed again at a k-point where that band lies 0.57 eV higher. The lowest structure that kept those electrons localised was relaxed in r²SCAN+rVV10 at the usual k-point, and kept them there too.", "With the Fermi level at the valence-band top, the formation energy is 3.01 eV at a charge of −1. By these runs that charge is never stable, and in a larger cell the defect may not keep it.", "When neutral it costs about nothing, so it mixes freely with the host.", "With so narrow a gap in r²SCAN the bands are far from parabolic, so the band mass is rough, and so is a shallow level's depth. Only the nearest neighbours are listed, so longer bonds may be left out.", "Another form of this crystal is 1 meV per atom lower, so this one may be unstable to a distortion that this supercell can't hold.", "The remaining notes are on the crystal's structure and ground state.", "In r²SCAN+rVV10, a gap as narrow as this crystal's is often half the real one, or less."], "on_the_method": {"known_error": "Twenty donors' levels were 0.15 eV from measured ones on average, but the seven deeper than 0.1 eV were 0.4 off and the worst 1.4; formation energies were 0.5 eV off for Schottky and Frenkel pairs, nearly all in halides, and a like calculation of neutral oxygen vacancies was 0.8 eV off."}}, "run_times": {"this_property": ["Our DFT code, r²SCAN single point, 2 runs (16 atoms): 17 s (24 k-points) and 50 s (96 k-points) on 4 vCPUs (AMD EPYC).", "Our DFT code, r²SCAN single point with band energies (16 atoms, 72 k-points, bands at 93 k-points): 28 s on 16 vCPUs (AMD EPYC).", "Our DFT code, r²SCAN single point with band energies (16 atoms, 72 k-points, bands at 4 k-points): 35 s on 4 vCPUs (AMD EPYC).", "Our DFT code, HSE06 single point (16 atoms, 54 k-points): 2.0 min on 32 vCPUs (AMD EPYC).", "Our DFT code, r²SCAN single point with band energies (16 atoms, 54 k-points, bands at 4 k-points): 30 s on 4 vCPUs (AMD EPYC).", "Our DFT code, r²SCAN DFPT permittivity and Born charges with their ground state (16 atoms, 24 k-points): 4.3 min on 16 vCPUs (AMD EPYC).", "Our DFT code, r²SCAN DFPT Γ-point phonons with their ground state (16 atoms, 24 k-points): 37 min on 16 vCPUs (AMD EPYC).", "pydefect, finite-size charge corrections, 11 runs: 2 to 4 s each on 4 vCPUs (AMD EPYC), summing to 27 s.", "Its runs, timed or not, include those on the perfect crystal, and any on an element, but not those behind its hull of competing phases."]}}